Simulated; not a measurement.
{"formula": "LiTl2PuBr6", "space_group": "P2_1/c", "property": "electric field gradients and quadrupole couplings", "method": {"name": "r²SCAN+U (U = 1 eV on Pu)", "program": "dft", "known_error": "In our tests on 74 crystals, none a known magnet or with a U, 83 quadrupole couplings lay typically 10% from the measured ones, but small ones can be far off, and in four salts with nearly degenerate d orbitals Fe's Mössbauer splittings were mostly 1.6 to 3 times too large."}, "notes": ["The gradients are for atoms at rest. Vzz is the tensor's principal value of largest size. A coupling is the size of eQVzz/h, for the isotope's tabulated quadrupole moment Q (Stone, IAEA, INDC(NDS)-0833, 2021). A site's number counts its element's sites in the structure's order.", "Spin–orbit coupling is left out, which can move the gradients at and beside Tl and Pu. In our tests it moved some heavy elements' by next to nothing, and Bi's in Bi₂Se₃ by over half.", "We haven't compared a gradient at Tl with measurement, so the known error doesn't cover it.", "The gradients are those of the magnetic state, whose order, uneven filling of the orbitals or slight distortion can give a site a gradient or an asymmetry that the structure's symmetry forbids. Where it makes a site's atoms differ, the largest is given. An NQR line leaves out the hyperfine field of that order, which would split it.", "The remaining notes are on the crystal's structure and ground state.", "With spin–orbit coupling a gap in r²SCAN+U is usually too narrow, so it needn't be nearer the real one than the gap without.", "r²SCAN+U can choose the wrong magnetic order, or give one to a crystal that really has none."], "caution": "Some of these results are doubtful; see the notes after them.", "structure": {"cell": {"a": 7.538, "b": 7.937, "c": 13.147, "beta": 124.36}, "sites": [["Li", "2a", 0, 0, 0], ["Tl", "4e", 0.2226, 0.0761, 0.7465], ["Pu", "2d", 0.5, 0, 0.5], ["Br", "4e", 0.1433, 0.2035, 0.4544], ["Br", "4e", 0.2584, 0.6958, 0.4546], ["Br", "4e", 0.3369, 0.0167, 0.2434]], "relaxed_in": "r²SCAN+U (U = 1 eV on Pu)", "starting_structure": "a calculated one from the Alexandria database"}, "values": {"sites": {"Li": {"Vzz_1e21_V_per_m2": -0.011, "asymmetry": 0.9, "isotope": "7Li", "quadrupole_coupling_size_MHz": 0.011, "highest_NQR_line_MHz": 0.006}, "Tl": {"Vzz_1e21_V_per_m2": -3.87, "asymmetry": 0.21}, "Pu": {"Vzz_1e21_V_per_m2": null}, "Br1": {"Vzz_1e21_V_per_m2": 5.35, "asymmetry": 0.29, "Vzz_axis": "at 14° to its shortest bond (to Li)", "isotope": "79Br", "quadrupole_coupling_size_MHz": 39.9, "highest_NQR_line_MHz": 20.2}, "Br2": {"Vzz_1e21_V_per_m2": 8.61, "asymmetry": 0.21, "Vzz_axis": "towards a neighbouring Pu", "isotope": "79Br", "quadrupole_coupling_size_MHz": 64.3, "highest_NQR_line_MHz": 32.4}, "Br3": {"Vzz_1e21_V_per_m2": 7.56, "asymmetry": 0.75, "Vzz_axis": "towards a neighbouring Pu", "isotope": "79Br", "quadrupole_coupling_size_MHz": 56.5, "highest_NQR_line_MHz": 30.8}}}, "ground_state": {"method": "r²SCAN+U", "program": "dft", "energy_above_hull_meV_per_atom": 28, "magnetic_order": "ferromagnetic", "kind_of_order_is_decided_in_this_method": false}, "notes_on_the_results": {"notes": ["In 10²¹ V/m², Vzz comes out as +5.65 (asymmetry 0.16) at Pu. That isn't given as a value, since the f shell may be partly filled, and this calculation can't be relied on for which of its orbitals are filled.", "By Löwdin's projections, Br1's p orbital along the axis of Vzz holds 1.79 electrons, and the two across it 1.81 each on average; Br2's p orbital along the axis of Vzz holds 1.76 electrons, and the two across it 1.82 each on average; Br3's p orbital along the axis of Vzz holds 1.77 electrons, and the two across it 1.82 each on average. These counts move charge from anions to cations, so they compare only between sites with like neighbours, and to about 0.03 electron. In our tests an imbalance of under 0.2 electron followed the gradient poorly.", "Where the asymmetry is near 1, Vzz's sign and axis say little.", "The remaining notes are on the crystal's structure and ground state.", "The ground state's moments on plutonium are the spins alone, without the orbital moments that spin–orbit coupling brings. The real moments on plutonium, and their order, may be quite different, or they may vanish.", "The magnetic order is undecided, since the lowest states are too close to rank with confidence. The spins lie 7.5 Å or more apart and hardly couple, so they would be paramagnetic at all but the lowest temperatures.", "The electrons with a U may settle in several states, and this is the lowest that a search found in this cell."]}, "run_times": {"this_property": ["r²SCAN+U single point with electric field gradients (20 atoms, 72 k-points, spin-polarised): 72 s on 16 vCPUs (Intel Xeon).", "r²SCAN+U single point (20 atoms, 72 k-points, spin-polarised): 2.2 min on 16 vCPUs (Intel Xeon).", "Together these used 54 vCPU-minutes."]}}